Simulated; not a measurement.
{"formula": "Cs2PdCl2F4", "space_group": "I4/mmm", "property": "refractive index and optical absorption", "method": {"name": "r²SCAN by independent particles, moved to HSE06's gap, without excitons, local fields, phonons or spin–orbit coupling", "program": "dft", "known_error": "In our tests on 54 crystals with direct gaps over 1.2 eV, it missed the refractive index measured below the gap by 3% on average, while Abbe numbers were about a quarter too high, and absorption near the edge was often only half the measured."}, "notes": ["If this gap lies between the filled and the empty d levels of Pd, excitations within that shell can absorb light far below it.", "The onsets share the error of HSE06's gap. We have no test on such crystals, and in our tests on nine compounds of Pd, Pt or Ir without moments, none an oxide, fluoride or chloride, HSE06 missed the measured gap by 0.3 eV on average, either way.", "Coordinates of k are in the reciprocal axes of the conventional cell.", "The remaining notes are on the crystal's structure and ground state.", "In our tests on compounds of Rh, Ir, Pd, Pt or Au with oxygen or a halogen, the gap in r²SCAN was typically 30 to 50% narrower than HSE06's, which may itself be too wide."], "caution": "Some of these results are doubtful; see the notes after them.", "structure": {"cell": {"a": 7.044, "c": 8.231}, "sites": [["Cs", "4d", 0, 0.5, 0.25], ["Pd", "2a", 0, 0, 0], ["Cl", "4e", 0, 0, 0.2812], ["F", "8h", 0.194, 0.194, 0]], "relaxed_in": "r²SCAN", "starting_structure": "a calculated one, made by putting other elements into a structure from the Materials Project or the Crystallography Open Database and relaxing it with the learned potential PET-OMat"}, "values": {"refractive_index_at_long_wavelengths": 1.8, "electronic_permittivity": 3.23, "refractive_index_at_589_nm": 1.87, "refractive_index_at_589_nm_by_polarisation": {"across c": 1.73, "along c": 2.13}, "birefringence_at_long_wavelengths": 0.297, "birefringence_at_589_nm": 0.396, "abbe_number": 13, "onset_of_direct_absorption_at_1_per_μm_eV": 3.74, "onset_above_band_gap_eV": 0.81, "onset_of_direct_absorption_at_10_per_μm_eV": 3.88, "direct_absorption_at_589_nm_per_μm": 0, "efficiency_of_an_ideal_solar_cell_0.5_μm_thick_by_direct_absorption_percent": 1.0}, "ground_state": {"method": "r²SCAN", "program": "dft", "energy_above_hull_meV_per_atom": 21, "magnetic_order": "none"}, "notes_on_the_results": {"notes": ["Every transition is moved up by 1.12 eV, which makes the least direct gap 2.95 eV, as in HSE06. That is also its band gap, to within 0.02 eV.", "The transition across r²SCAN's least direct gap, at the zone-boundary point k = (0, 0, 1), is forbidden or nearly so: its Kane energy 2|p|²/m is under 0.01 eV. The first transition at that point whose mean Kane energy is 1 eV or more lies 0.96 eV higher.", "Direct absorption that is under 1 per μm, but can still matter in a thick piece, begins at the least direct gap of 2.95 eV.", "Some polarisation reaches 1 per μm at 3.65 eV, and at 3.78 eV all of them do, a spread of 0.13 eV. By axis, it is first reached at 3.65 eV across c and 3.78 eV along c.", "Up to 10 eV, the mean ε₂, smoothed by 0.1 eV, has peaks of 6.1 at 4.0 eV, 2.8 at 5.9 eV and 7.5 at 6.9 eV.", "Sunlight (AM1.5G) offers 2.2 mA/cm² above the band gap of 2.93 eV, of which a film 500 nm thick on a mirror, with no reflection at its front, absorbs 0.4. With only the radiative loss of a perfect absorber with that gap, a film's efficiency would be 1.0%.", "Spin–orbit coupling, which is left out, narrows the band gap by 0.08 eV, and may move the onsets by as much."]}, "run_times": {"this_property": ["HSE06 single point with band energies (9 atoms, 75 k-points, bands at 5 k-points): 15 s on 16 vCPUs (Intel Xeon).", "r²SCAN single point with independent-particle optics (9 atoms, 5×5×5 k-mesh, 83 bands, k·p interpolation between the k-points): 38 s on 4 vCPUs (Intel Xeon).", "r²SCAN single point with independent-particle optics (9 atoms, 5×5×5 k-mesh, 1 k-point for the optics, 21 empty bands): 12 s on 4 vCPUs (Intel Xeon).", "Together these used 7.3 vCPU-minutes."]}}